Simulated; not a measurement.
{"formula": "YNiGaAl3", "space_group": "Cmcm", "property": "orbital make-up of the electronic states", "method": {"name": "r²SCAN, with Löwdin's projections of the states", "program": "our DFT code", "known_error": "In our tests on 61 crystals, our DFT code and VASP agreed within 0.05 eV on a centre and 1 point on a share nine times in ten, but another choice of orbitals often changes a share by 10 to 60% of itself, and typically moves a centre by 0.1 eV, or by 0.3 for an early metal's d and 0.7 for a metal's p."}, "notes": ["Our DFT code projects the states on free atoms' orbitals, made orthogonal by Löwdin's method, and our own script averages over energy, so counts and shares are approximate.", "A shell's centre is the mean energy of the middle 80% of its filled states, over all its element's atoms, and its marks are the means around their 10% and 90% points. Its count includes its share of the bonds, so a formally empty shell has one too.", "Energies are from the Fermi level, and states are counted down to −12 eV, or −17 for Y 4d, Ga 4s, Ga 4p and Al 3p. A shell may have gaps between its marks, so its centre is a mean and needn't be a level. Weight in a distant band can pull a mark far out, and the centre too.", "Densities of states are of both spins, and are converged to about 5%, except beside narrow peaks and in dips. Those at the Fermi level are averaged over about 0.1 eV, so beside a steep edge they take in its tail.", "The rest of the states lies in shells that aren't named, such as most elements' outer s, or in no orbital, as between the atoms. Most metals' empty p shells aren't projected on, so their neighbours' counts and shares take in part of that weight.", "The d shell of Y is wide enough to take in part of the neighbours' states, so its weight in the filled states and at the Fermi level can be too high."], "values": {"filled_shells": {"Y 4d": {"electrons_per_atom": 2.3, "centre_eV": -2.58, "lower_mark_eV": -6.4, "upper_mark_eV": -0.5}, "Ni 3d": {"electrons_per_atom": 8.9, "centre_eV": -2.69, "lower_mark_eV": -3.9, "upper_mark_eV": -1.5}, "Ga 4s": {"electrons_per_atom": 1.1, "centre_eV": -6.25, "lower_mark_eV": -9.1, "upper_mark_eV": -2.4}, "Ga 4p": {"electrons_per_atom": 2.2, "centre_eV": -3.02, "lower_mark_eV": -7.2, "upper_mark_eV": -0.8}, "Al 3p": {"electrons_per_atom": 2.2, "centre_eV": -3.77, "lower_mark_eV": -7.9, "upper_mark_eV": -1.0}}, "states_at_the_fermi_level_per_eV_per_atom": 0.33, "mean_states_per_eV_per_atom_in_ranges_from_the_fermi_level": {"−1.5 to 0 eV": 0.4, "−0.3 to 0 eV": 0.33, "0 to 0.3 eV": 0.28, "0 to 1.5 eV": 0.34}, "shares_at_the_fermi_level_percent": {"Al 3p": 31, "Y 4d": 28, "Ga 4p": 14, "Ni 3d": 13, "Ga 4s": 3, "the rest": 12}, "states_at_the_fermi_level_per_eV_per_atom_of_its_element": {"Y 4d": 0.55, "Ni 3d": 0.26, "Ga 4s": 0.054, "Ga 4p": 0.28, "Al 3p": 0.21}}, "structure": {"cell": {"a": 4.017, "b": 15.288, "c": 6.624}, "sites": [["Y", "4c", 0, 0.3843, 0.25], ["Ni", "4c", 0, 0.7269, 0.25], ["Ga", "4a", 0, 0, 0], ["Al", "4c", 0, 0.5774, 0.25], ["Al", "8f", 0, 0.1903, 0.0538]], "relaxed_in": "r²SCAN", "starting_structure": "a calculated one from the Open Quantum Materials Database"}, "ground_state": {"method": "r²SCAN", "program": "our DFT code", "energy_above_hull_meV_per_atom": 23, "magnetic_order": "none"}, "notes_on_the_results": {"notes": ["Within 1.5 eV of the Fermi level the density of states, per eV and atom and averaged over about 0.1 eV, is highest (0.75) at the lower end of that range. Within 1.5 eV of the Fermi level it is lowest (0.18) at +0.40 eV."]}, "run_times": {"this_property": ["Our DFT code, r²SCAN single point with density of states (12 atoms, 486 k-points, 2,890-point k-mesh for the density of states): 42 s on 16 vCPUs (AMD EPYC)."]}}